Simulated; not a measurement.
{"formula": "LaYCo10", "space_group": "Pmmm", "property": "plasma frequency and Fermi velocity", "method": {"name": "r²SCAN", "program": "The DFT code and BoltzTraP2 26.3.1", "known_error": "In our tests on 28 metals, its plasma frequencies missed the measured ones by 13% in the median and were mostly too high, most of all in the magnets Fe and FeSn, at 1.7 and 2.6 times the measured."}, "notes": ["BoltzTraP2 interpolated the bands from 540 irreducible k-points. The sums over the Fermi surface are at 300 K, without spin–orbit coupling. The plasma frequency is Drude's, unscreened. All electrons are taken to have one mean free path λ, which isn't calculated. Correlations that make electrons heavier are left out.", "These are the figures of the magnetic order that is given, and can change much with that order.", "The remaining notes are on the crystal's structure and ground state.", "r²SCAN puts the magnetic metals Cr, Fe and Co too low in energy beside many of their compounds, so one that has been made can seem unstable, most of all where that element is among its competing phases.", "r²SCAN can give a metal moments that are too large, or that the real one lacks, and can choose the wrong order."], "values": {"plasma_frequency_eV": 3.44, "rms_fermi_velocity_1e5_m_per_s": 3.16, "resistivity_times_mean_free_path_1e-16_ohm_m2": 17.4, "lowest_plasma_frequency_eV": 2.83, "highest_plasma_frequency_eV": 4.04, "resistivity_times_mean_free_path_along_best_axis_1e-16_ohm_m2": 12.8, "resistivity_times_mean_free_path_along_worst_axis_1e-16_ohm_m2": 28.7, "spin_polarisation_of_current_percent": 58}, "structure": {"cell": {"a": 3.865, "b": 4.952, "c": 8.959}, "sites": [["La", "1a", 0, 0, 0], ["Y", "1g", 0, 0.5, 0.5], ["Co", "1d", 0.5, 0, 0.5], ["Co", "1f", 0.5, 0.5, 0], ["Co", "2q", 0, 0, 0.3449], ["Co", "2r", 0, 0.5, 0.1736], ["Co", "4v", 0.5, 0.2563, 0.2595]], "relaxed_in": "r²SCAN", "starting_structure": "a calculated one from the Materials Project"}, "ground_state": {"method": "r²SCAN", "program": "dft", "energy_above_hull_meV_per_atom": 45, "magnetic_order": "ferromagnetic"}, "notes_on_the_results": {"notes": ["The plasma frequency is 4.04 eV along a, 3.34 along b and 2.83 along c, with a root mean square of 3.44.", "The resistivity times λ is 12.8 × 10⁻¹⁶ Ω m² along a, 16.7 along b and 28.7 along c, with a harmonic mean of 17.4.", "The mean plasma frequency is 3.06 eV for the majority spin and 1.57 eV for the minority spin, which add in squares. In these sums the two spins have 0.13 and 0.52 states per eV and atom, with root-mean-square velocities of 6.27 and 1.61 × 10⁵ m/s. With one relaxation time, the current's spin polarisation is 58%, in favour of the majority spin."]}, "run_times": {"this_property": ["r²SCAN single point with band energies, 6 runs (12 atoms, 504 k-points, spin-polarised): from 30 s (bands at 90 k-points) to 57 s (bands at 320 k-points) on 16 vCPUs (AMD EPYC), summing to 4.2 min.", "BoltzTraP2, band interpolation and Boltzmann transport, 3 runs (12 atoms, 21 bands): from 12 s (90 irreducible k-points) to 15 s (210 irreducible k-points) on 4 vCPUs (AMD EPYC), summing to 39 s.", "Together these used 69 vCPU-minutes."]}}